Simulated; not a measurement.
{"property": "core-level binding energies and their shifts (XPS)", "surface": "Si(111), with one CH₃ on each top Si atom", "species": "N2O (nitrous oxide), after a reaction on the surface. It has become CH3N2O (with CH3 from the slab, bonded to the surface's Si). Within the slab 1 Si–C bond opened.", "structure_from": "r²SCAN+rVV10 in our DFT code relaxed it, after a search with a learned potential. That search was for the whole adsorbate and met this product on the way, so other products may lie lower, and the barrier to it wasn't calculated. In that functional it lies at -0.43 eV from the clean slab and the free adsorbate.", "series": ["Core levels of the products of the adsorption of oxidants on Si(111), with one CH₃ on each top Si atom, changing the oxidant", "Core levels of the products of the adsorption of N2O on Si(111), changing how the surface is ended"], "slab": "The slab was cut from the bulk crystal, with 3 bilayers and an H-capped back. The lowest bilayer and its H are held. Here its cell has 54 Si, 36 H, 9 C, 2 N and O in all, on 1.15 nm², which makes 0.87 of the added species per nm².", "definition": "A binding energy is the energy that takes one electron out of that atom's core shell, with the other electrons relaxed and the nuclei held, as in the main line of an X-ray photoelectron spectrum (XPS). It counts from the clean face's vacuum level, with the substrate's own lines held where they are on the clean face, as spectra are aligned in practice. A measured spectrum counts from the sample's Fermi level, and so lies several eV lower, so it's the distances between the lines here, the substrate's included, that compare with one. A shift is this line less the other, so that a positive one is a higher binding energy. Its initial-state part is the change in the depth of the shell's Kohn–Sham level without a hole, and its final-state part is the rest, which is negative where the hole is better screened. Satellites, multiplets and vibrations are left out.", "method": "Plane-wave PAW DFT in VASP 6.6.1, in r²SCAN, HSE06 and PBEsol, all on that one structure, with a cutoff of 450 eV, real-space projectors, Gaussian smearing of 0.05 eV, a shifted 2×2 mesh, and the Coulomb kernel cut off across the vacuum. The PAW files are Si_GW, H, C, N_GW and O. Each energy is the difference of two self-consistent total energies, with and without the hole (ΔSCF). The hole is spherical and has no spin, and the rest of the core is frozen. The runs have no spin. The electron leaves the slab. Our own classical correction turns the thin slab, with a hole in every cell, into a thick solid with one hole. It treats the hole as a charge in a layered dielectric (after Komsa and Pasquarello, Phys. Rev. Lett. 110, 095505, 2013), whose permittivity is the slab's own answer to a field in r²SCAN. With a hole the bands' fillings are held, with few or no empty bands, so VASP's warnings of too few bands and of their order are expected. The energy is minimised until a step gains under 3 meV, or for at most 16 steps (twice, if those still gain over 30), in PBEsol from the ground state's orbitals, and then in each other functional from the last one's. That aims at the state which grows out of the ground state, though where the hole pulls an empty level down, electrons can drift into it. HSE06 took one point of that mesh, plus r²SCAN's change from there to the whole mesh. Charges are Bader's, from critic2, and count the hole's own. They're only a rough guide to a shift, since a hole makes its atom's basin swell, and the border between two atoms of one element moves easily. So a species' gain of Bader electrons overstates what the hole draws from the slab, most of all where its atom is bonded to the surface. A bond here is a distance within about 0.4 Å of the sum of two covalent radii.", "scale": "The calculation gives only differences, so each functional is made to match one measured line of each element, which no shift depends on: O 1s at 539.9 eV in H2O gas (as given by Ozaki et al., 2016); N 1s at 405.52 eV in NH3 gas (as given by Jana and Herbert, 2023); Si 2p3/2 at 107.1 eV in SiH4 gas (our estimate from the 107.3 eV that Ozaki et al., 2016 give for Si 2p, which we take for the doublet's centre); C 1s at 290.84 eV in CH4 gas (as given by Wang and Chong, 2025).", "known_errors": "Our lab check was on bare and ended faces of Si, Ge, diamond and SiC, small organic molecules on Si and Ge, and bare III–V faces. r²SCAN missed 31 measured shifts between two lines of one element in one sample by 0.12 eV on average, or 25% of their mean size (HSE06 by 0.12 eV and PBEsol by 0.14 eV), and by 0.6 at most, and had the right sign in 24 of the 25 of 0.2 eV or more. It missed 6 distances between lines of unlike elements by 0.17 eV on average, or 0.06% (HSE06 by 0.16 eV and PBEsol by 0.24 eV), and by 0.3 at most. In a change of those from one species or surface to another it missed by 0.23 eV, or 25% of the changes' mean size. That met our own marks. On the molecules by which we chose the PAW files, r²SCAN's shifts differed on average from those of all-electron PySCF, whose whole core relaxes, by 0.03 eV for O (2%; 8 molecules; 0.05 eV in the final-state part alone), 0.04 eV for N (1%; 8 molecules; 0.02 eV in the final-state part alone), 0.18 eV for Si (7%; 6 molecules; 0.11 eV in the final-state part alone) and 0.05 eV for C (1%; 10 molecules; 0.03 eV in the final-state part alone). In tests on a few insulators and semiconductors, a line moved by 0.03 eV on average and 0.16 at most with the holes twice as far apart, at the same coverage (21 holes, in PBEsol); by 0.03 eV on average and 0.10 at most with a thicker slab (9 holes, in PBEsol); by 0.01 eV on average and 0.08 at most with a finer k-mesh (15 holes, in PBEsol); by 0.03 eV on average and 0.13 at most with a cutoff of 600 eV and exact projectors (9 holes, in r²SCAN). No shift of a surface species from a free molecule was checked against measurements, and such a one also has the error of the face's vacuum level. The lines are for this coverage, and include the field of the species in the other cells. In three PBEsol tests outside metals, a quarter of the coverage moved a line by 0.14 to 0.37 eV, or 14 to 27% of the species' change to the vacuum level. A line also depends on its structure: bonds 0.02 Å shorter moved one molecule's Hf 4f by 0.22 eV.", "substrate": {"about": "Its own lines are of a hole on one atom near the clean slab's middle, which is only 5 Å under its outermost atoms, moved by their initial-state shifts to the mean of that element's atoms there.", "binding_energy_eV": {"Si 2p3/2": {"r²SCAN": 103.05, "HSE06": 103.15, "PBEsol": 103.2}}, "electronic_permittivity_in_the_slab's_middle_in_r²SCAN": 10.7, "change_of_the_vacuum_level_from_the_clean_face's_in_r²SCAN_eV": -0.01}, "lines": [{"line": "O 1s", "atom": "O1", "which_is": "O in N2O, bonded to N, and to Si of the surface", "atoms_like_it_with_itself": 1, "bond_lengths_ang": {"N": [1.44], "surface Si": [1.72]}, "height_over_the_clean_face's_outermost_heavy_atom_ang": -0.3, "binding_energy_eV": {"r²SCAN": 536.08, "HSE06": 536.07, "PBEsol": 536.15}, "shifts": [{"from": "free N2O's O bonded to N", "eV": {"r²SCAN": -5.72, "HSE06": -5.61, "PBEsol": -5.67}, "initial-state_part_in_r²SCAN_eV": -2.07, "final-state_part_in_r²SCAN_eV": -3.65}], "in_r²SCAN": {"bader_charge_without_and_with_the_hole_e": [-1.0, -0.62], "species'_gain_of_bader_electrons_with_the_hole": 0.38, "correction_for_the_hole's_images_already_included_eV": 2.79}}, {"line": "N 1s", "atom": "N2", "which_is": "N in N2O, bonded to N, and to C of the surface", "atoms_like_it_with_itself": 1, "bond_lengths_ang": {"N": [1.22], "surface C": [1.46]}, "height_over_the_clean_face's_outermost_heavy_atom_ang": 1.7, "doubt": "Its energy was slow to settle, probably as electrons drifted into a level that the hole pulls down. So every functional's value may include some or all of that transfer, and a measured line may be split, or lie higher. ", "binding_energy_eV": {"r²SCAN": 403.39, "HSE06": 403.77, "PBEsol": 403.47}, "shifts": [{"from": "free N2O's N bonded to N", "eV": {"r²SCAN": -5.13, "HSE06": -4.96, "PBEsol": -5.0}, "initial-state_part_in_r²SCAN_eV": -1.07, "final-state_part_in_r²SCAN_eV": -4.06}], "in_r²SCAN": {"bader_charge_without_and_with_the_hole_e": [-0.4, -0.74], "species'_gain_of_bader_electrons_with_the_hole": 0.84, "correction_for_the_hole's_images_already_included_eV": 2.62}}, {"line": "N 1s", "atom": "N3", "which_is": "N in N2O, bonded to N and O", "atoms_like_it_with_itself": 1, "bond_lengths_ang": {"N": [1.22], "O": [1.44]}, "height_over_the_clean_face's_outermost_heavy_atom_ang": 0.5, "doubt": "Its energy was slow to settle, probably as electrons drifted into a level that the hole pulls down. So every functional's value may include some or all of that transfer, and a measured line may be split, or lie higher. ", "binding_energy_eV": {"r²SCAN": 404.7, "HSE06": 405.08, "PBEsol": 404.73}, "shifts": [{"from": "free N2O's N bonded to N and O", "eV": {"r²SCAN": -7.9, "HSE06": -7.78, "PBEsol": -7.65}, "initial-state_part_in_r²SCAN_eV": -3.37, "final-state_part_in_r²SCAN_eV": -4.53}], "in_r²SCAN": {"bader_charge_without_and_with_the_hole_e": [0.09, -0.32], "species'_gain_of_bader_electrons_with_the_hole": 0.79, "correction_for_the_hole's_images_already_included_eV": 2.54}}, {"line": "Si 2p3/2", "atom": "Si4", "which_is": "surface Si bonded to 3 Si, and to O of the species", "atoms_like_it_with_itself": 1, "bond_lengths_ang": {"Si": [2.34, 2.36, 2.36], "species O": [1.72]}, "height_over_the_clean_face's_outermost_heavy_atom_ang": -2.0, "binding_energy_eV": {"r²SCAN": 103.95, "HSE06": 104.05, "PBEsol": 104.01}, "shifts": [{"from": "the substrate's own line", "eV": {"r²SCAN": 0.9, "HSE06": 0.91, "PBEsol": 0.8}, "initial-state_part_in_r²SCAN_eV": 0.63, "final-state_part_in_r²SCAN_eV": 0.27}], "in_r²SCAN": {"bader_charge_without_and_with_the_hole_e": [0.56, -0.41], "correction_for_the_hole's_images_already_included_eV": 2.5}}, {"line": "C 1s", "atom": "C5", "which_is": "surface C bonded to 3 H, and to N of the species", "atoms_like_it_with_itself": 1, "bond_lengths_ang": {"H": [1.09, 1.09, 1.09], "species N": [1.46]}, "height_over_the_clean_face's_outermost_heavy_atom_ang": 2.3, "binding_energy_eV": {"r²SCAN": 290.27, "HSE06": 290.32, "PBEsol": 290.21}, "in_r²SCAN": {"bader_charge_without_and_with_the_hole_e": [0.31, -0.8], "correction_for_the_hole's_images_already_included_eV": 3.13}}], "agreement_of_the_functionals": {"shifts_whose_sign_they_agree_on": 4, "shifts_whose_sign_they_disagree_on": 0, "their_mean_span": "0.16 eV, or 3% of the shifts' mean size"}, "clean_face's_top_atoms'_binding_energies_in_r²SCAN_eV": ["C bonded to 3 H and Si, 0.0 Å deep: 288.08", "Si bonded to C and 3 Si, 1.9 Å deep: 103.33", "Si bonded to 4 Si, 2.7 Å deep: 102.95"], "structure": {"about": "In Å, with z along the outward normal. The atoms with lines are numbered, and the rest of the species and the slab's nearest atoms follow.", "cell_ang": [[11.531, 0.0, 0.0], [-5.766, 9.986, 0.0], [0.0, 0.0, 24.0]], "atoms": ["O1 0.00 0.00 0.00", "N2 0.73 -0.76 1.98", "N3 0.85 -0.87 0.77", "Si4 0.22 -0.17 -1.70", "C5 -0.20 0.21 2.55", "H -0.20 0.08 3.63", "H -1.20 0.07 2.14", "H 0.12 1.22 2.29", "Si -1.70 0.93 -2.46", "Si 2.19 0.91 -2.40", "Si 0.27 -2.43 -2.38", "H 3.20 -0.43 0.72", "H -1.07 2.20 0.59", "H 2.69 -2.73 0.72", "H -1.27 -2.58 0.68", "H 1.25 -3.72 0.72", "H -2.81 -0.94 0.62", "H 1.15 2.82 0.64", "C 2.25 -3.63 0.30", "H -3.18 0.78 0.63", "C 4.18 -0.23 0.29", "C -1.64 3.08 0.27", "C -3.52 -0.19 0.27"]}, "run_times": ["the ground state of a slab in VASP, in PBEsol and then r²SCAN, with its answer to a field (102 atoms): 427 s on 16 vCPUs (AMD EPYC).", "the ground state of a slab in VASP, in PBEsol and then r²SCAN and then HSE06 (102 atoms): 921 s on 16 vCPUs (AMD EPYC).", "a core hole of a slab in VASP, in PBEsol and then r²SCAN, 5 runs (102 atoms): 272 to 539 s each on 16 vCPUs (AMD EPYC).", "a core hole of a slab in VASP, in PBEsol and then r²SCAN and then HSE06, 5 runs (102 atoms): 429 to 910 s each on 16 vCPUs (AMD EPYC)."]}